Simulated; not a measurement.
{"material": "amorphous Al₆₉Si₃₁ oxide", "nominal_atomic_percent": {"Al": 25.99, "O": 62.34, "Si": 11.68}, "how_its_cells_were_made": "The learned potential PET-MAD-S 1.6 cooled 6 melts of about 100 atoms (starting temperature 3700 to 4400 K) at 81 to 96 K/ps, with its pressure corrected to DFT's, to 45% of their starting temperature, and then to 300 K in a few ps. VASP, in r²SCAN+rVV10 without spin, then relaxed each glass's atoms and volume at 0 K. Springs kept the hot anions from pairing. So fast a quench leaves more disorder than a real glass has, and the composition may really crystallise or unmix.", "cell": "Number 4 of 6. One cell's values scatter about the glass's.", "atoms_in_the_cell": {"Al": 26, "O": 63, "Si": 12}, "structure": {"method": "A learned potential's quench, last relaxed in r²SCAN+rVV10 by our DFT code.", "cubic_cell_side_angstrom": 10.444, "positions_angstrom": {"Al": [[2.47, 4.03, 0.88], [6.9, 8.29, 3.84], [7.99, 3.51, 9.64], [2.06, 1.36, 2.23], [5.51, 4.17, 6.02], [5.2, 0.6, 2.87], [0.98, 6.33, 0.0], [1.13, 8.29, 6.19], [2.92, 3.78, 4.03], [4.08, 6.45, 9.81], [8.55, 9.5, 9.42], [4.59, 8.54, 1.62], [1.69, 9.14, 1.08], [4.16, 0.32, 10.34], [8.85, 4.06, 4.82], [5.67, 9.81, 5.8], [0.99, 0.51, 7.75], [10.04, 8.72, 3.64], [8.17, 5.26, 7.15], [4.19, 0.84, 7.63], [7.66, 5.59, 2.8], [5.12, 6.08, 3.68], [2.72, 8.55, 8.76], [9.56, 0.31, 1.96], [2.72, 0.63, 4.8], [7.08, 6.5, 9.7]], "O": [[9.5, 3.1, 10.22], [2.12, 8.96, 4.82], [8.23, 7.82, 9.89], [7.78, 6.39, 1.2], [9.06, 9.53, 0.72], [2.48, 1.6, 7.68], [5.57, 5.53, 10.18], [1.55, 9.25, 7.59], [6.87, 6.42, 4.19], [0.42, 5.72, 8.87], [6.91, 3.46, 0.72], [1.7, 2.94, 10.2], [3.51, 0.7, 3.24], [4.56, 4.42, 4.52], [7.26, 0.16, 9.56], [5.71, 5.12, 2.28], [5.13, 10.21, 1.29], [0.51, 9.5, 2.3], [0.91, 7.19, 3.49], [5.86, 2.17, 2.78], [5.93, 9.94, 4.01], [7.83, 3.82, 3.17], [2.7, 5.64, 0.02], [2.66, 2.51, 5.28], [1.26, 6.64, 6.54], [3.51, 6.69, 4.04], [7.42, 8.95, 5.52], [2.57, 0.25, 0.77], [1.49, 4.76, 4.21], [1.92, 4.21, 7.24], [9.59, 2.54, 4.73], [8.21, 1.42, 1.87], [9.45, 5.44, 3.65], [6.02, 0.49, 7.21], [7.85, 5.1, 8.89], [3.98, 0.24, 5.95], [1.24, 1.08, 3.84], [6.08, 7.43, 8.58], [7.36, 4.21, 5.91], [9.79, 4.71, 6.59], [2.9, 8.46, 2.27], [4.19, 3.53, 0.63], [9.01, 9.38, 7.73], [3.59, 7.09, 8.17], [8.49, 8.2, 2.82], [0.4, 0.66, 6.13], [0.38, 1.47, 1.38], [5.37, 5.66, 6.85], [7.31, 2.54, 8.39], [5.56, 7.74, 2.75], [1.02, 5.11, 1.64], [5.0, 8.24, 6.22], [4.25, 8.0, 0.06], [5.02, 1.48, 9.26], [10.26, 7.16, 1.05], [3.73, 9.96, 8.8], [8.32, 6.94, 6.91], [9.95, 8.44, 5.45], [1.63, 8.14, 10.09], [4.47, 3.03, 6.99], [2.56, 3.07, 2.44], [0.18, 0.91, 9.22], [9.4, 0.04, 3.85]], "Si": [[0.33, 2.14, 10.3], [2.84, 2.98, 6.85], [7.28, 2.61, 2.22], [10.29, 1.14, 4.7], [0.59, 5.54, 3.16], [0.73, 5.35, 7.33], [8.79, 7.8, 1.06], [5.09, 7.14, 7.35], [2.46, 7.81, 3.71], [8.61, 8.43, 6.49], [6.53, 1.17, 8.61], [5.48, 4.36, 0.88]]}}, "density": {"method": "The volume that VASP's r²SCAN+rVV10 gave after the learned potential's quench.", "known_error": "It was 4% from the measured density (root mean square) in 45 oxide glasses and dense films.", "g_per_cm3": 2.98}, "thermal_conductivity": {"method": "Calculated by the harmonic theory of Allen and Feldman, in r²SCAN+rVV10 without spin, by our plane-wave PAW DFT code. That relaxed the cell's atoms again at its volume, to 0.003 eV/Å, and found its force constants by perturbation theory, at 500 eV and Γ. They were interpolated to 4×4×4 wavevectors, with the long-ranged forces of the Born charges. A mode's diffusivity sums its couplings to the others by the heat flux, and we gave that sum's delta function a Gaussian's standard deviation of 1.5 meV, which is four spacings of the lower half of the modes. The modes have Bose–Einstein statistics, and the structure is frozen at every temperature. Anharmonicity, the long free paths of sound waves, any electrons' heat and a film's interfaces are left out.", "known_error": "It usually reads low, and it failed its check on films. For about 55 bulk oxide glasses at room temperature, it gave a median 0.8 of the measured value, and 0.65 to 1.1 for eight in ten. About a quarter of those were measured as diffusivities, which we multiplied by our own heat capacities. For 19 oxide and nitride films the median was 0.8 too, but that range was 0.5 to 1.6, and it predicted the changes between one laboratory's films no better than assuming none. In–Zn and In–Ga–Zn oxides read 0.45 to 0.75, and no oxide of Hf or Zr could be checked. Other temperatures are nearly unchecked, and the cold values can be much lower still, as Si₃N₄'s was at 100 K.", "at_300_k_w_per_m_k": 1.28, "along_x_y_and_z_at_300_k_w_per_m_k": [1.25, 1.27, 1.33], "by_temperature_w_per_m_k": {"100 K": 0.525, "150 K": 0.804, "200 K": 1.01, "250 K": 1.17, "300 K": 1.28, "400 K": 1.44, "500 K": 1.52, "600 K": 1.58}}, "dielectric_response": {"method": "Perturbation theory in r²SCAN+rVV10 by our DFT code, on a shifted 2×2×2 mesh, with the ions' part from the harmonic modes at Γ. One soft mode can dominate that part in a cell.", "known_error": "These weren't themselves checked against measurements. In 356 oxide cells both constants were a median 2% above those of a method in VASP, whose static constant erred by about 25% against measured oxides. That one was 1.6 to 1.8 times too high for five of nine films with much La or Zr, and only 0.4 to 0.6 of the four highest measured constants, those of Nb₂O₅, SrTa₂O₆, LaLuO₃ and a bismuth borate.", "electronic_dielectric_constant": 2.67, "static_dielectric_constant": 7.77, "mean_born_charges_e": {"Al": 2.82, "O": -1.77, "Si": 3.19}}, "run_times": ["r²SCAN+rVV10 relaxation, perturbation theory with a field and Allen–Feldman sums in our DFT code (101 atoms): 343 s on 16 vCPUs (AMD EPYC)."]}